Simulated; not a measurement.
{"formula": "CuMgGe2O6", "space_group": "C2/c", "property": "magnetic ordering temperature, exchange couplings and magnons", "method": {"name": "r²SCAN+U (U = 3 eV on Cu) fit to collinear orders' energies, with a classical Monte Carlo", "program": "The DFT code and UppASD 6.0.2", "known_error": "Our tests had too few crystals with such spins to give its error."}, "notes": ["These values belong to the calculated collinear order, which may well not be the real one, and another order would have others.", "The couplings are from the energies of collinear orders, with the relaxed crystal held. 16 runs were made, in cells of up to 40 atoms. The k-meshes have 24 to 48 points.", "Without a U, this fit gave KCuF₃ five times its measured temperature, so with spins on Cu its temperatures may be far too high.", "The model leaves out anisotropy, which can hold a collinear order against a small gain.", "The Curie–Weiss temperature is much rougher than an ordering temperature, and can have the wrong sign where couplings compete.", "A coupling's neighbours are the number of such pairs that an atom of its first site has, on average.", "With the same couplings, quantum spins S would have mean-field and Curie–Weiss temperatures (S + 1)/S times as large as these classical ones.", "With a U the couplings and magnons may still be too strong. Classical spins order too low, which can hide that in the temperature.", "The remaining notes are on the crystal's structure and ground state.", "In our tests on ten oxides and oxychlorides of divalent Cu, the gap in r²SCAN with a U missed measured ones by 0.4 eV on average, and was from 1.0 too narrow to 0.4 too wide.", "r²SCAN+U can choose the wrong magnetic order, or give one to a crystal that really has none."], "caution": "Some of these results are doubtful; see the notes after them.", "values": {"neel_temperature_K": null, "mean_field_temperature_K": null, "curie_weiss_temperature_K": -3.1, "model_keeps_the_order": false, "magnon_bandwidth_meV": null, "mean_spins_with_what_they_induce_μB": {"Cu": 1.0}, "chief_couplings": [{"pair": "Cu–Cu", "distance_Å": 4.93, "neighbours": 2, "spins": "opposed", "J_meV": -0.04}, {"pair": "Cu–Cu", "distance_Å": 4.95, "neighbours": 2, "spins": "opposed", "J_meV": 0.09}, {"pair": "Cu–Cu", "distance_Å": 5.15, "neighbours": 2, "spins": "parallel", "J_meV": 0.07}, {"pair": "Cu–Cu", "distance_Å": 5.46, "neighbours": 2, "spins": "opposed", "J_meV": 0.03}, {"pair": "Cu–Cu", "distance_Å": 6.03, "neighbours": 2, "spins": "opposed", "J_meV": -0.5}, {"pair": "Cu–Cu", "distance_Å": 6.64, "neighbours": 4, "spins": "parallel", "J_meV": 0.0}, {"pair": "Cu–Cu", "distance_Å": 7.67, "neighbours": 4, "spins": "parallel", "J_meV": -0.03}]}, "structure": {"cell": {"a": 9.739, "b": 9.028, "c": 5.152, "beta": 103.59}, "sites": [["Cu", "4e", 0, 0.2331, 0.25], ["Mg", "4e", 0, 0.5921, 0.25], ["Ge", "8f", 0.1991, 0.0931, 0.7721], ["O", "8f", 0.1151, 0.2464, 0.6077], ["O", "8f", 0.1175, 0.4131, 0.1338], ["O", "8f", 0.1392, 0.0669, 0.0722]], "relaxed_in": "r²SCAN+U (U = 3 eV on Cu)", "starting_structure": "a calculated one from the Alexandria database"}, "ground_state": {"method": "r²SCAN+U", "program": "dft", "energy_above_hull_meV_per_atom": 19, "magnetic_order": "antiferromagnetic"}, "notes_on_the_results": {"notes": ["They are fitted to E = −Σ J e·e over pairs of unit vectors, so a positive J favours parallel spins. There are 7 couplings, out to 7.7 Å, which take in those of longer bonds. The fit misses the energies by 0.00 meV per spin, where those energies span 1.2 meV per spin. One of the orders lies 0.09 meV per spin below the calculated order.", "All of one atom's couplings add up to: Cu +0.87 meV. In such a sum each counts as positive where it favours this order. In the model, parallel spins lie 0.84 meV per spin above this order, with the structure held.", "Cooled in UppASD, the model ends in a spiral or canted state, 0.15 meV per spin below this order. That gain is 26.1% of the cooled state's energy. In that state the Cu–Cu pairs at 4.95 Å that are opposed in this order have a mean cosine of +0.58, and the Cu–Cu pairs at 7.67 Å that are parallel in this order have a mean cosine of −1.00.", "In a classical Monte Carlo (UppASD) the cooled state orders at 2.2 K, against 4.5 K in mean field. Since that state isn't the collinear order that was calculated, neither of its temperatures is given as a value."]}, "run_times": {"this_property": ["r²SCAN+U single point, 2 runs (20 atoms, 48 k-points, spin-polarised): 22 to 30 s each on 4 vCPUs (AMD EPYC).", "r²SCAN+U single point, 14 runs (40 atoms, spin-polarised): from 12 s (24 k-points) to 36 s (30 k-points) on 16 vCPUs (AMD EPYC), summing to 4.8 min.", "UppASD, classical Heisenberg Monte Carlo temperature scan with the model's ground state (2 spins and 18 couplings per cell, supercells of some thousands of spins): 48 s on 16 vCPUs (Intel Xeon).", "Together these used 94 vCPU-minutes."]}}